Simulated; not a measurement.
{"formula": "CeFe4P12", "space_group": "Im-3", "property": "formation and cohesive energy", "units": {"formation energy": "eV per atom", "cohesive energy": "eV per atom"}, "notes": ["These energies are for 0 K, without zero-point motion, and without spin–orbit coupling unless their method names it.", "The starting structure is a calculated one from the Materials Project, with 17 atoms in the primitive cell.", "Each ground state has the lowest of a few collinear magnetic orders, which needn't be the real crystal's.", "A method without structure_from relaxed the crystal itself. Its time sums all of its runs on this crystal, with any search of magnetic orders. A method with structure_from starts from that ground state, whose runs its time leaves out, and so does one with relaxed_again_from, which then relaxes the crystal by its own method. Runs on elements and free atoms, which many crystals share, are mostly left out too. Machines differ, so like runs' times can differ severalfold. K-points are counted before symmetry."], "calculated": {"the local density approximation": [{"method": "LDA", "program": "our DFT code", "notes": ["Its PAW files were made for PBE, and in tests two programs' LDA formation energies typically differed by 0.01 eV per atom, and by 0.02 in oxides."], "values": {"formation energy": -0.814}, "magnetic_order": "none", "vCPU_hours": 0.53, "longest_run": "Our DFT code, LDA single point (17 atoms, 6×6×6 k-mesh, spin-polarised, light settings): 79 s on 4 vCPUs (Intel Xeon)", "notes_on_the_results": {"notes": ["Its formation energy is from fcc Ce (space group Fm-3m), hcp Fe (space group P6_3/mmc; LDA puts this form 160 meV per atom lower than bcc Fe) and black P (space group Cmce; measured enthalpies usually start from red P or else from white P, which lies higher)."]}}], "GGAs": [{"method": "AM05", "program": "VASP 6.6.1", "values": {"formation energy": -0.793}, "magnetic_order": "none", "notes_on_the_results": {"notes": ["Its formation energy is from fcc Ce (space group Fm-3m), hcp Fe (space group P6_3/mmc, antiferromagnetic in AM05, unlike the real metal; AM05 puts this form 46 meV per atom lower than bcc Fe) and black P (space group Cmce; measured enthalpies usually start from red P or else from white P, which lies higher)."]}}, {"method": "BLYP", "program": "our DFT code", "values": {"formation energy": -0.484}, "magnetic_order": "none", "vCPU_hours": 2.2, "longest_run": "Our DFT code, BLYP single point (17 atoms, 5×5×5 k-mesh, spin-polarised, light settings): 2.6 min on 16 vCPUs (Intel Xeon)"}, {"method": "PBE", "program": "VASP 6.6.1", "values": {"formation energy": -0.681}, "magnetic_order": "none"}, {"method": "PBE", "program": "our DFT code", "values": {"formation energy": -0.685}, "magnetic_order": "none", "vCPU_hours": 0.56, "longest_run": "Our DFT code, PBE single point (34 atoms, 54 k-points, spin-polarised, light settings): 1.9 min on 4 vCPUs (Intel Xeon)"}, {"method": "PBEsol", "program": "our DFT code", "values": {"formation energy": -0.792}, "magnetic_order": "none", "vCPU_hours": 0.44, "longest_run": "Our DFT code, PBEsol single point (34 atoms, 54 k-points, spin-polarised, light settings): 83 s on 4 vCPUs (Intel Xeon)", "notes_on_the_results": {"notes": ["Its formation energy is from fcc Ce (space group Fm-3m), hcp Fe (space group P6_3/mmc, antiferromagnetic in PBEsol, unlike the real metal; PBEsol puts this form 37 meV per atom lower than bcc Fe) and black P (space group Cmce; measured enthalpies usually start from red P or else from white P, which lies higher)."]}}, {"method": "PBEsol", "program": "VASP 6.6.1", "values": {"formation energy": -0.787}, "magnetic_order": "none", "notes_on_the_results": {"notes": ["Its formation energy is from fcc Ce (space group Fm-3m), hcp Fe (space group P6_3/mmc, antiferromagnetic in PBEsol, unlike the real metal; PBEsol puts this form 36 meV per atom lower than bcc Fe) and black P (space group Cmce; measured enthalpies usually start from red P or else from white P, which lies higher)."]}}, {"method": "revPBE", "program": "our DFT code", "values": {"formation energy": -0.618}, "magnetic_order": "none", "vCPU_hours": 0.51, "longest_run": "Our DFT code, revPBE single point (34 atoms, 54 k-points, spin-polarised, light settings): 85 s on 4 vCPUs (Intel Xeon)"}, {"method": "RPBE", "program": "our DFT code", "values": {"formation energy": -0.593}, "magnetic_order": "none", "vCPU_hours": 0.67, "longest_run": "Our DFT code, RPBE single point (17 atoms, 5×5×5 k-mesh, spin-polarised, light settings): 3.2 min on 4 vCPUs (Intel Xeon)"}], "GGAs with dispersion forces": [{"method": "BEEF-vdW", "program": "VASP 6.6.1", "values": {"formation energy": -0.59}, "magnetic_order": "none"}, {"method": "optB88-vdW", "program": "VASP 6.6.1", "values": {"formation energy": -0.658}, "magnetic_order": "none"}, {"method": "PBE+D3", "program": "our DFT code", "values": {"formation energy": -0.797}, "magnetic_order": "none", "vCPU_hours": 0.64, "longest_run": "Our DFT code, PBE+D3 single point (34 atoms, 54 k-points, spin-polarised, light settings): 78 s on 4 vCPUs (Intel Xeon)"}, {"method": "rev-vdW-DF2", "program": "VASP 6.6.1", "values": {"formation energy": -0.717}, "magnetic_order": "none"}, {"method": "revPBE+D3", "program": "our DFT code", "values": {"formation energy": -0.849}, "magnetic_order": "none", "vCPU_hours": 0.62, "longest_run": "Our DFT code, revPBE+D3 single point (17 atoms, 6×6×6 k-mesh, spin-polarised, light settings): 82 s on 4 vCPUs (Intel Xeon)"}, {"method": "rVV10", "program": "VASP 6.6.1", "values": {"formation energy": -0.583}, "magnetic_order": "none"}, {"method": "vdW-DF-cx", "program": "VASP 6.6.1", "values": {"formation energy": -0.755}, "magnetic_order": "none"}, {"method": "vdW-DF2", "program": "VASP 6.6.1", "values": {"formation energy": -0.425}, "magnetic_order": "none"}, {"method": "vdW-DF3-opt2", "program": "VASP 6.6.1", "values": {"formation energy": -0.728}, "magnetic_order": "none"}], "meta-GGAs": [{"method": "LAK", "program": "VASP 6.6.1", "values": {"formation energy": -0.342}, "magnetic_order": "ferrimagnetic", "notes_on_the_results": {"notes": ["Its formation energy is from fcc Ce (space group Fm-3m, antiferromagnetic in LAK), ferromagnetic bcc Fe (space group Im-3m) and black P (space group Cmce; measured enthalpies usually start from red P or else from white P, which lies higher)."]}}, {"method": "MS2", "program": "VASP 6.6.1", "values": {"formation energy": -0.628}, "magnetic_order": "ferrimagnetic"}, {"method": "OFR2", "program": "VASP 6.6.1", "notes": ["In our tests this functional took one or more elements, which it isn't run on, to energies that seem too low by over 0.1 eV per atom. A compound could do the same."], "values": {"formation energy": -0.683}, "magnetic_order": "none"}, {"method": "revTPSS", "program": "VASP 6.6.1", "notes": ["In our tests this functional took one or more elements, which it isn't run on, to energies that seem too low by over 0.1 eV per atom. A compound could do the same."], "values": {"formation energy": -0.689}, "magnetic_order": "none"}, {"method": "r²SCAN", "program": "our DFT code", "values": {"formation energy": -0.596, "cohesive energy": 4.32}, "magnetic_order": "none", "vCPU_hours": 0.21, "longest_run": "Our DFT code, r²SCAN single point (17 atoms, 4×4×4 k-mesh, spin-polarised): 58 s on 4 vCPUs (AMD EPYC)"}, {"method": "r²SCAN", "program": "VASP 6.6.1", "values": {"formation energy": -0.592, "cohesive energy": 4.32}, "magnetic_order": "none"}, {"method": "r²SCAN+D3", "program": "our DFT code", "values": {"formation energy": -0.655}, "magnetic_order": "none", "vCPU_hours": 0.41, "longest_run": "Our DFT code, r²SCAN+D3 single point (17 atoms, 4×4×4 k-mesh, spin-polarised): 4.1 min on 4 vCPUs (Intel Xeon)"}, {"method": "r²SCAN+D4", "program": "our DFT code", "values": {"formation energy": -0.637}, "magnetic_order": "none", "vCPU_hours": 0.41, "longest_run": "Our DFT code, r²SCAN+D4 single point (17 atoms, 4×4×4 k-mesh, spin-polarised): 4.1 min on 4 vCPUs (Intel Xeon)"}, {"method": "r²SCAN+rVV10", "program": "our DFT code", "values": {"formation energy": -0.626, "cohesive energy": 4.54}, "magnetic_order": "none", "vCPU_hours": 0.42, "longest_run": "Our DFT code, r²SCAN+rVV10 single point (17 atoms, 4×4×4 k-mesh, spin-polarised): 2.6 min on 4 vCPUs (Intel Xeon)"}, {"method": "r²SCAN-L", "program": "VASP 6.6.1", "notes": ["In our tests this functional took one or more elements, which it isn't run on, to energies that seem too low by over 0.1 eV per atom. A compound could do the same."], "values": {"formation energy": -0.599}, "magnetic_order": "none"}], "hybrid functionals": [{"method": "B3LYP", "program": "our DFT code", "notes": ["Elemental Ce has several states of the f electrons in B3LYP, and we haven't checked that the lowest is found. So a formation energy is less sure than usual."], "values": {"formation energy": -0.353}, "magnetic_order": "ferrimagnetic", "vCPU_hours": 3.1, "longest_run": "Our DFT code, B3LYP relaxation (17 atoms, 32 k-points, spin-polarised, 5 steps): 3.8 min on 16 vCPUs (AMD EPYC)", "notes_on_the_results": {"notes": ["Its formation energy is from double hcp Ce (space group P6_3/mmc, ferromagnetic in the lowest state that our search found in B3LYP; B3LYP puts this form 18 meV per atom lower than fcc Ce), ferromagnetic bcc Fe (space group Im-3m) and black P (space group Cmce; measured enthalpies usually start from red P or else from white P, which lies higher)."]}}, {"method": "HSE06", "program": "our DFT code", "notes": ["Elemental Ce has several states of the f electrons in HSE06, and we haven't checked that the lowest is found. So a formation energy is less sure than usual."], "values": {"formation energy": -0.468}, "magnetic_order": "ferrimagnetic", "vCPU_hours": 4.0, "longest_run": "Our DFT code, HSE06 single point (17 atoms, 32 k-points, spin-polarised): 4.9 min on 16 vCPUs (Intel Xeon)", "notes_on_the_results": {"notes": ["Its formation energy is from distorted fcc Ce (space group I4/mmm, ferromagnetic in the lowest state that our search found in HSE06), ferromagnetic bcc Fe (space group Im-3m) and black P (space group Cmce; measured enthalpies usually start from red P or else from white P, which lies higher)."]}}, {"method": "HSE06+D3", "program": "our DFT code", "notes": ["Elemental Ce has several states of the f electrons in HSE06+D3, and we haven't checked that the lowest is found. So a formation energy is less sure than usual."], "values": {"formation energy": -0.627}, "magnetic_order": "ferrimagnetic", "vCPU_hours": 3.2, "longest_run": "Our DFT code, HSE06+D3 relaxation (17 atoms, 32 k-points, spin-polarised, 5 steps): 3.9 min on 16 vCPUs (AMD EPYC)", "notes_on_the_results": {"notes": ["Its formation energy is from distorted fcc Ce (space group I4/mmm, ferromagnetic in the lowest state that our search found in HSE06+D3), ferromagnetic bcc Fe (space group Im-3m) and black P (space group Cmce; measured enthalpies usually start from red P or else from white P, which lies higher)."]}}, {"method": "HSEsol", "program": "our DFT code", "notes": ["Elemental Ce has several states of the f electrons in HSEsol, and we haven't checked that the lowest is found. So a formation energy is less sure than usual."], "values": {"formation energy": -0.567}, "magnetic_order": "ferrimagnetic", "vCPU_hours": 3.5, "longest_run": "Our DFT code, HSEsol relaxation (17 atoms, 32 k-points, spin-polarised, 7 steps): 4.6 min on 16 vCPUs (AMD EPYC)", "notes_on_the_results": {"notes": ["Its formation energy is from fcc Ce (space group Fm-3m, ferromagnetic in the lowest state that our search found in HSEsol), ferromagnetic bcc Fe (space group Im-3m) and black P (space group Cmce; measured enthalpies usually start from red P or else from white P, which lies higher)."]}}, {"method": "PBE0", "program": "our DFT code", "notes": ["Elemental Ce has several states of the f electrons in PBE0, and we haven't checked that the lowest is found. So a formation energy is less sure than usual."], "values": {"formation energy": -0.474}, "magnetic_order": "ferrimagnetic", "vCPU_hours": 3.5, "longest_run": "Our DFT code, PBE0 relaxation (17 atoms, 32 k-points, spin-polarised, 5 steps): 5.0 min on 16 vCPUs (AMD EPYC)", "notes_on_the_results": {"notes": ["Its formation energy is from double hcp Ce (space group P6_3/mmc, ferromagnetic in the lowest state that our search found in PBE0; PBE0 puts this form 16 meV per atom lower than fcc Ce), ferromagnetic bcc Fe (space group Im-3m) and black P (space group Cmce; measured enthalpies usually start from red P or else from white P, which lies higher)."]}}, {"method": "r²SCAN0", "program": "our DFT code", "notes": ["Elemental Ce has several states of the f electrons in r²SCAN0, and we haven't checked that the lowest is found. So a formation energy is less sure than usual."], "values": {"formation energy": -0.366}, "magnetic_order": "ferrimagnetic", "vCPU_hours": 4.2, "longest_run": "Our DFT code, r²SCAN0 relaxation (17 atoms, 32 k-points, spin-polarised, 6 steps): 5.8 min on 16 vCPUs (AMD EPYC)", "notes_on_the_results": {"notes": ["Its formation energy is from distorted fcc Ce (space group I4/mmm, ferromagnetic in the lowest state that our search found in r²SCAN0), ferromagnetic bcc Fe (space group Im-3m) and black P (space group Cmce; measured enthalpies usually start from red P or else from white P, which lies higher)."]}}, {"method": "r²SCANh", "program": "our DFT code", "notes": ["Elemental Ce has several states of the f electrons in r²SCANh, and we haven't checked that the lowest is found. So a formation energy is less sure than usual."], "values": {"formation energy": -0.506}, "magnetic_order": "ferrimagnetic", "vCPU_hours": 3.4, "longest_run": "Our DFT code, r²SCANh relaxation (17 atoms, 32 k-points, spin-polarised, 4 steps): 3.9 min on 16 vCPUs (AMD EPYC)", "notes_on_the_results": {"notes": ["Its formation energy is from double hcp Ce (space group P6_3/mmc, ferrimagnetic in the lowest state that our search found in r²SCANh; r²SCANh puts this form 228 meV per atom lower than fcc Ce), ferromagnetic bcc Fe (space group Im-3m) and black P (space group Cmce; measured enthalpies usually start from red P or else from white P, which lies higher)."]}}]}, "without_a_value": [{"methods": ["optB86b-vdW in VASP"], "why": "It ran, and gave no value of this that we count. Its report says: Elemental Fe couldn't be calculated in optB86b-vdW, so there is no formation energy."}, {"methods": ["r²SCAN in ABINIT"], "why": "Our set-up doesn't run it."}, {"methods": ["PBE+U in our DFT code"], "why": "It ran, and gave no value of this that we count."}, {"methods": ["SCAN in VASP"], "why": "Our set-up doesn't run it."}], "notes_on_the_results": {"notes_on_several_methods": [{"methods": ["BLYP", "PBE", "revPBE", "RPBE", "BEEF-vdW", "optB88-vdW", "PBE+D3", "rev-vdW-DF2", "revPBE+D3", "rVV10", "vdW-DF-cx", "vdW-DF2", "vdW-DF3-opt2", "MS2", "OFR2", "revTPSS", "r²SCAN", "r²SCAN+D3", "r²SCAN+D4", "r²SCAN+rVV10", "r²SCAN-L"], "note": "Its formation energy is from fcc Ce (space group Fm-3m), ferromagnetic bcc Fe (space group Im-3m) and black P (space group Cmce; measured enthalpies usually start from red P or else from white P, which lies higher)."}]}}